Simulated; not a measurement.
{"formula": "Na2O2", "space_group": "P-62m", "property": "relaxed structure and ground state", "method": {"name": "r²SCAN+D3", "program": "dft", "in_general": "The crystal is relaxed with density functional theory in a plane-wave PAW code, using r²SCAN+D3, with spin. That is r²SCAN, a meta-GGA functional, with the D3(BJ) correction for dispersion forces. DFT starts from a learned potential's guess (PET-MAD or PET-OMat) where that lies near the starting structure, and from the starting structure too where the guess goes far. A few collinear magnetic orders are tried wherever a moment survives, and the relaxation keeps the starting symmetry unless such an order lowers it. All this is at 0 K, for perfectly ordered crystals, without zero-point energy, spin–orbit coupling or a Hubbard U. D3 adds an attraction between pairs of atoms, whose strength goes by their elements and their numbers of neighbours. It is used with Becke–Johnson damping and without its three-body term. D4 has one, but its pair terms differ too, since they depend on charges and have other fitted numbers. In the binding between layers, chains or molecules, that difference outweighed the triples in about half of 38 crystals that we compared. For some elements the pairs' strength can change abruptly with the number of neighbours, which put steps of up to 75 meV per atom in the energies of their measured crystals as we scaled the cells. Such steps turned up with Cr, Mn, Fe, Co, Ni, Ge, Mo, Tc, Ru, Pd, In, Sn, W, Re, Tl and Pb, though seldom with some of them."}, "notes": ["Its formula, as written here, counts as 2 formula units."], "structure": {"cell": {"a": 6.112, "c": 4.402}, "sites": [["Na", "3f", 0.2993, 0, 0], ["Na", "3g", 0.6335, 0, 0.5], ["O", "2e", 0, 0, 0.3281], ["O", "4h", "1/3", "2/3", 0.1742]], "relaxed_in": "r²SCAN+D3", "starting_structure": "a measured one from the Crystallography Open Database", "before_relaxation": {"space_group": "P-62m", "cell": {"a": 6.22, "c": 4.47}, "sites": [["Na", "3f", 0.276, 0, 0], ["Na", "3g", 0.634, 0, 0.5], ["O", "2e", 0, 0, 0.333], ["O", "4h", "1/3", "2/3", 0.167]]}}, "values": {"volume_Å3_per_atom": 11.87, "density_g_per_cm3": 2.73, "formation_energy_eV_per_atom": -1.254, "band_gap_eV": 2.54, "least_direct_gap_eV": 3.0, "magnetic_order": "none"}, "measured": ["Measured at an unlisted temperature: a = 6.220 Å and c = 4.470 Å (Tallman et al., Journal of the American Chemical Society 79, 2979, 1957; COD 4124685). The relaxed volume is 4.9% smaller. In the measured cell, the relaxed fractional coordinates put every atom within 0.15 Å of its measured place. One O atom's nearest O in the measured crystal lies at 1.49 Å, and in the relaxed one those two lie 1.53 Å apart. Either the calculation or the measurement may be at fault, since published coordinates are often much less sure than the cell."], "notes_on_the_results": {"notes": ["Relaxed Na₂O₂ (its formula unit is taken as NaO): space group P-62m, 12 atoms in the primitive cell, 11.87 Å³ per atom, 2.73 g/cm³", "Neighbours: Na1 has 6 O (4 at 2.28 and 2 at 2.33 Å). Na2 has 6 O (2 at 2.36 and 4 at 2.42 Å). O1 has 1 O at 1.51 Å and 6 Na (3 at 2.33 and 3 at 2.36 Å). O2 has 1 O at 1.53 Å and 6 Na (3 at 2.28 and 3 at 2.42 Å). The shortest Na–Na distance is 3.00 Å.", "DFT ends in this structure both from the starting structure and from a learned potential's guess.", "Formation energy: −1.254 eV per atom, from bcc Na (space group Im-3m) and O₂ molecules.", "Magnetism: no moments survive from a start with parallel spins.", "Band gap (r²SCAN+D3): 2.54 eV, indirect, from Γ to A. The least direct gap is 3.00 eV, at A."]}, "run_times": {"this_calculation": ["r²SCAN+D3 single point, 3 runs (12 atoms): from 9 s (80 k-points, spin-polarised) to 12 s (324 k-points) on 4 vCPUs (Intel Xeon), summing to 30 s.", "r²SCAN+D3 relaxation, 2 runs (12 atoms, 80 k-points): 8 s (6 steps) and 11 s (8 steps) on 4 vCPUs (AMD EPYC).", "r²SCAN+D3 single point with band energies, 2 runs (12 atoms, 80 k-points): 6 s (bands at 6 k-points) and 8 s (bands at 69 k-points) on 4 vCPUs.", "s-dftd3, D3 dispersion energies at several volumes (12 atoms): 1 s on 4 vCPUs (AMD EPYC).", "Together these used 4.3 vCPU-minutes."]}}